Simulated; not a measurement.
{"material": "amorphous SiO₂/largely crystalline HfO₂ with an oxide layer of Al, at 10.9×10¹⁴ cations/cm²", "family": "thinner and thicker dipole layers between amorphous silica and largely crystalline hafnia", "design": {"dopant": "Al", "codopant": null, "share": 50, "cations": 12}, "added_cations_1e14_per_cm2": {"Al": 10.88}, "method": "Learned potentials made this structure. NEP89 quenched the two films, and PET-MAD relaxed them, and then, with every mass set to 25 u, melted the middle of the stack at 5000 K, held it at 3200 K for 4.5 ps, cooled it to 1400 K in 9 ps and then to 100 K, and relaxed it. r²SCAN at 500 eV (PAW, Γ point, dipole correction) then relaxed it for up to 12 steps, towards 0.12 eV/Å. Atoms tagged 0 stayed where the potentials put them, and those tagged 2 moved as one body. The undoped stacks' and crystalline oxides' values were calculated beforehand in the DFT code, with the same PAW files. A threshold shift is the vacuum step of a blank, which is the same stack with a layer of HfO₂, less this stack's. The blank's layer has as many cations as this one. What HSE06 adds to the blank is taken from a blank with eight. No cell was tested for whether bonds still join the silica to the hafnia.", "check_against_measurements": "At this dose the method failed its check. With La, Al and Y, mean shifts from the blank were 0.37 V off, where predicting no shift gives 0.29, though the three came out in the measured order. From the stack with no layer, which wasn't the check's zero, they were 0.20 V off. The measured values were interpolated or scaled from other doses, and the other elements and quantities are unchecked at this one. Measured with Al alone, in other stacks: +40 mV for each 10¹⁴/cm² (Suarez-Segovia et al., IEEE Electron Device Letters), and +0.12 V for 0.56 nm of its oxide (Zheng et al., IEEE Transactions on Electron Devices, 2022).", "limits": "There is no silicon channel, gate metal or fixed charge, and the layer was put at the interface by hand. The potentials have no explicit long-range electrostatics. PET-MAD's energies favour large dipoles more than r²SCAN's do, so it probably exaggerates differences between layers. The slab's free faces can set its gap. The melt's height is fixed by an assumed volume for each oxide, which the added thickness mostly repeats.", "note": "This is one small glass. Its step scatters from glass to glass by 0.6 to 1.2 V, depending on the layer, so only the mean of many is a prediction. A state's shares are as the DFT code divides it among the atoms, and another division would give other shares.", "zero_of_the_shifts": "The blank only adds HfO₂ to HfO₂, which should shift nothing, yet its vacuum step lies 0.41 ± 0.05 V from that of the stack with no layer, for an unknown cause. So the zero of these shifts is unsure by about that much, and those from the blank were mostly more negative than the measured ones.", "threshold_shift_of_all_cells_V": {"mean": 0.295, "standard_error": 0.088, "cells": 125, "mean_from_the_stack_with_no_layer": 0.718}, "r2SCAN": {"vacuum_step_hafnia_less_silica_eV": 0.27, "slab_gap_eV": 3.939, "highest_filled_state_shares": {"O": 0.94, "Si": 0.0, "Hf": 0.04, "Al": 0.02}, "lowest_empty_state_shares": {"O": 0.66, "Si": 0.17, "Hf": 0.09, "Al": 0.08}, "threshold_shift_V": -0.831, "largest_force_left_eV_per_angstrom": 0.062, "dopants": {"Al": {"effective_coordination_number": 4.2, "oxygen_bond_angstrom": 1.807, "share_of_its_oxygens_on_Si": 0.3, "share_of_its_oxygens_on_Hf": 0.65}}, "Si_O_Si_bridges": 41, "oxygens_on_one_Si": 14, "O_O_bonds": 0}, "structure_from_the_learned_potentials": {"cell_angstrom": [10.5, 10.5, 30.0], "elements": "O O Si Si Si O O O Si O O Si O O Si O Si O Si Si O O O O O Si O Si O O O O Si O Si Si O O Si O O O O Si O O O O O O Si O O Si O O O O O O Si O Si O Si Si O O O Si Si O O O O O O O Hf O O Hf O Hf O Hf Hf O Hf O Hf Hf O O Hf O O O Hf O O O O O O Hf O O Hf O O Hf O O Hf O Hf O Hf O Hf Hf Hf O Hf O Hf O O O Hf O O O O O O O O O Hf O O Hf O O Al Al Al O Al Al Al O O O O O Al O O Al O O O Al O Al Al O O O O Al", "tags": "111000111001100110111010000111100000001000100111101011110011111010111000221111211121221112211211222122211221112111112111122122111212121122111112111111111111111111111111111111", "positions_angstrom": [[5.077, 9.124, 10.754], [9.4, 0.247, 11.228], [1.292, 7.188, 10.85], [5.177, 0.056, 7.071], [10.236, 8.836, 7.457], [8.065, 0.122, 8.77], [6.357, 0.664, 14.02], [2.916, 1.624, 13.232], [1.852, 2.519, 12.284], [1.141, 4.42, 7.851], [4.697, 5.555, 5.891], [2.396, 5.335, 13.175], [9.43, 4.846, 13.838], [2.021, 5.082, 5.486], [1.091, 3.98, 6.284], [2.541, 8.161, 10.449], [4.538, 8.436, 13.895], [6.965, 6.523, 7.034], [8.951, 9.889, 9.883], [4.783, 5.134, 9.642], [1.019, 6.275, 9.549], [5.476, 10.496, 8.634], [8.342, 6.573, 9.526], [4.266, 1.364, 6.672], [8.49, 2.088, 7.042], [3.159, 6.142, 6.016], [2.283, 10.496, 5.701], [5.282, 0.101, 10.199], [1.859, 6.33, 12.054], [0.435, 1.789, 12.483], [4.769, 6.708, 10.052], [9.384, 10.019, 6.661], [2.674, 8.983, 6.214], [4.204, 9.258, 6.792], [2.622, 1.268, 6.684], [8.585, 3.684, 6.698], [8.774, 4.814, 7.878], [2.877, 6.382, 7.604], [2.386, 1.139, 9.873], [6.706, 0.15, 6.465], [2.934, 7.616, 5.332], [1.292, 8.655, 7.046], [1.379, 0.114, 10.626], [8.154, 0.487, 7.192], [1.854, 2.555, 6.106], [8.016, 8.797, 10.625], [3.221, 4.713, 9.52], [3.813, 7.717, 15.093], [5.457, 4.402, 10.918], [9.471, 7.399, 7.264], [5.363, 4.343, 12.536], [7.084, 4.106, 6.107], [8.141, 6.621, 12.191], [7.725, 0.557, 14.963], [6.478, 0.789, 10.994], [4.04, 7.706, 12.526], [10.009, 3.853, 5.851], [5.543, 4.683, 8.254], [6.588, 5.166, 13.306], [10.296, 7.697, 11.221], [8.725, 7.379, 10.87], [3.993, 10.045, 13.941], [0.408, 0.274, 11.926], [2.164, 1.002, 8.244], [4.085, 7.9, 10.93], [2.068, 5.464, 8.667], [1.657, 3.957, 12.85], [2.122, 2.547, 10.671], [5.591, 2.754, 12.906], [8.352, 6.4, 7.897], [6.032, 5.204, 6.781], [10.206, 9.215, 9.038], [9.347, 3.306, 23.023], [1.841, 10.166, 22.404], [7.327, 8.675, 17.537], [6.586, 3.007, 18.239], [7.619, 4.499, 20.991], [9.326, 0.016, 18.92], [3.284, 8.567, 22.853], [2.903, 5.609, 17.05], [1.401, 3.723, 18.86], [0.577, 0.083, 20.677], [9.925, 8.65, 24.668], [5.909, 3.771, 21.819], [1.872, 1.572, 24.329], [3.052, 1.53, 22.666], [0.428, 10.423, 17.308], [5.048, 5.725, 21.873], [5.87, 3.746, 16.468], [4.101, 3.348, 22.819], [8.658, 1.387, 22.818], [5.623, 9.681, 17.978], [2.873, 8.269, 20.916], [6.782, 4.723, 23.563], [5.913, 10.338, 21.647], [4.524, 1.135, 20.897], [9.738, 7.0, 22.782], [7.184, 7.713, 24.594], [5.909, 6.587, 23.642], [4.626, 6.401, 19.395], [9.852, 10.142, 22.528], [1.476, 3.522, 22.529], [1.952, 8.618, 24.483], [6.832, 1.91, 21.965], [9.89, 6.541, 19.161], [0.598, 6.893, 24.243], [1.695, 6.782, 22.544], [1.911, 1.695, 20.915], [6.103, 7.169, 20.618], [2.312, 5.027, 20.828], [1.864, 4.997, 24.552], [4.992, 2.023, 19.145], [10.438, 4.854, 16.515], [6.59, 0.627, 19.2], [7.485, 1.751, 12.382], [7.539, 6.596, 19.382], [8.691, 5.21, 22.784], [8.241, 6.793, 15.301], [0.646, 3.329, 20.674], [6.134, 8.185, 13.947], [0.947, 6.806, 20.525], [2.995, 5.143, 22.843], [0.484, 3.355, 24.223], [4.191, 8.258, 17.615], [8.354, 8.51, 23.189], [9.867, 1.39, 24.511], [8.843, 8.341, 19.193], [10.082, 5.063, 21.089], [3.977, 3.236, 17.784], [7.351, 10.303, 23.187], [3.273, 4.9, 19.004], [9.888, 5.181, 24.564], [1.517, 10.436, 18.856], [5.368, 8.358, 22.406], [7.416, 6.829, 22.224], [4.73, 3.765, 20.146], [3.913, 6.733, 23.904], [4.279, 10.491, 23.091], [5.165, 8.961, 19.825], [0.011, 8.622, 20.418], [8.235, 1.714, 18.253], [7.582, 8.918, 20.813], [9.816, 1.714, 21.011], [0.659, 10.24, 24.117], [4.525, 2.341, 15.411], [1.771, 3.12, 16.352], [9.002, 5.074, 15.474], [0.237, 3.384, 17.531], [8.326, 4.811, 12.592], [1.946, 5.772, 14.61], [8.748, 5.18, 19.687], [3.579, 7.892, 19.315], [1.688, 4.876, 16.03], [3.991, 4.957, 13.079], [2.005, 0.477, 15.884], [7.389, 1.01, 16.51], [10.05, 1.759, 17.18], [0.996, 9.902, 13.158], [8.466, 8.347, 16.181], [8.638, 1.488, 14.0], [5.42, 5.613, 16.396], [2.265, 0.112, 14.158], [2.145, 6.856, 18.99], [7.717, 3.992, 15.954], [8.085, 3.424, 11.649], [4.728, 1.415, 13.901], [9.284, 3.584, 18.829], [4.112, 6.795, 16.513], [3.18, 1.981, 16.596], [8.381, 9.597, 15.01], [9.928, 8.648, 17.157], [3.892, 0.889, 10.363], [4.297, 0.73, 17.643], [7.191, 6.856, 13.826]]}, "structure_after_r2SCAN": {"cell_angstrom": [10.5, 10.5, 30.0], "elements": "O O Si Si Si O O O Si O O Si O O Si O Si O Si Si O O O O O Si O Si O O O O Si O Si Si O O Si O O O O Si O O O O O O Si O O Si O O O O O O Si O Si O Si Si O O O Si Si O O O O O O O Hf O O Hf O Hf O Hf Hf O Hf O Hf Hf O O Hf O O O Hf O O O O O O Hf O O Hf O O Hf O O Hf O Hf O Hf O Hf Hf Hf O Hf O Hf O O O Hf O O O O O O O O O Hf O O Hf O O Al Al Al O Al Al Al O O O O O Al O O Al O O O Al O Al Al O O O O Al", "tags": "111000111001100110111010000111100000001000100111101011110011111010111000221111211121221112211211222122211221112111112111122122111212121122111112111111111111111111111111111111", "positions_angstrom": [[4.968, 9.143, 10.742], [9.404, 0.182, 11.205], [1.242, 7.139, 10.855], [5.177, 0.056, 7.071], [10.236, 8.836, 7.457], [8.065, 0.122, 8.77], [6.27, 0.603, 13.994], [2.859, 1.517, 13.192], [1.791, 2.445, 12.288], [1.141, 4.42, 7.851], [4.697, 5.555, 5.891], [2.294, 5.258, 13.183], [9.313, 4.787, 13.818], [2.021, 5.082, 5.486], [1.091, 3.98, 6.284], [2.493, 8.097, 10.436], [4.466, 8.336, 13.877], [6.965, 6.523, 7.034], [8.932, 9.859, 9.873], [4.771, 5.125, 9.638], [0.986, 6.242, 9.54], [5.476, 10.496, 8.634], [8.313, 6.555, 9.516], [4.266, 1.364, 6.672], [8.49, 2.088, 7.042], [3.159, 6.142, 6.016], [2.283, 10.496, 5.701], [5.251, 0.109, 10.195], [1.772, 6.265, 12.061], [0.392, 1.69, 12.492], [4.771, 6.706, 10.023], [9.384, 10.019, 6.661], [2.674, 8.983, 6.214], [4.204, 9.258, 6.792], [2.622, 1.268, 6.684], [8.585, 3.684, 6.698], [8.774, 4.814, 7.878], [2.877, 6.382, 7.604], [2.376, 1.147, 9.872], [6.706, 0.15, 6.465], [2.934, 7.616, 5.332], [1.292, 8.655, 7.046], [1.406, 0.081, 10.612], [8.154, 0.487, 7.192], [1.854, 2.555, 6.106], [7.973, 8.772, 10.589], [3.209, 4.706, 9.518], [3.783, 7.542, 15.049], [5.405, 4.361, 10.908], [9.471, 7.399, 7.264], [5.272, 4.288, 12.524], [7.084, 4.106, 6.107], [8.073, 6.586, 12.161], [7.633, 0.476, 14.956], [6.472, 0.737, 10.993], [3.993, 7.626, 12.488], [10.009, 3.853, 5.851], [5.543, 4.683, 8.254], [6.494, 5.136, 13.246], [10.247, 7.67, 11.203], [8.677, 7.359, 10.864], [3.911, 9.931, 13.953], [0.403, 0.192, 11.898], [2.164, 1.002, 8.244], [4.043, 7.871, 10.906], [2.068, 5.464, 8.667], [1.565, 3.875, 12.86], [2.044, 2.533, 10.67], [5.509, 2.709, 12.908], [8.352, 6.4, 7.897], [6.032, 5.204, 6.781], [10.206, 9.215, 9.038], [9.043, 3.076, 22.976], [1.537, 9.936, 22.357], [7.07, 8.52, 17.47], [6.379, 2.815, 18.23], [7.316, 4.276, 20.933], [9.106, -0.228, 18.872], [2.98, 8.336, 22.805], [2.704, 5.418, 17.013], [1.159, 3.493, 18.815], [0.271, -0.15, 20.636], [9.622, 8.42, 24.62], [5.612, 3.543, 21.799], [1.568, 1.341, 24.282], [2.749, 1.3, 22.619], [0.202, 10.196, 17.291], [4.747, 5.498, 21.831], [5.7, 3.579, 16.476], [3.797, 3.118, 22.771], [8.354, 1.157, 22.771], [5.351, 9.463, 17.974], [2.571, 8.031, 20.868], [6.478, 4.492, 23.516], [5.607, 10.11, 21.617], [4.236, 0.925, 20.84], [9.434, 6.77, 22.734], [6.88, 7.483, 24.547], [5.605, 6.356, 23.595], [4.335, 6.202, 19.354], [9.548, 9.911, 22.48], [1.172, 3.292, 22.482], [1.649, 8.388, 24.435], [6.529, 1.684, 21.922], [9.606, 6.315, 19.121], [0.294, 6.662, 24.195], [1.391, 6.552, 22.497], [1.588, 1.465, 20.871], [5.805, 6.94, 20.579], [2.024, 4.8, 20.781], [1.56, 4.767, 24.505], [4.763, 1.818, 19.108], [10.232, 4.69, 16.48], [6.346, 0.412, 19.152], [7.414, 1.722, 12.406], [7.247, 6.382, 19.328], [8.387, 4.98, 22.736], [8.066, 6.678, 15.271], [0.354, 3.107, 20.616], [6.071, 8.154, 13.882], [0.672, 6.577, 20.479], [2.691, 4.913, 22.796], [0.18, 3.124, 24.176], [3.902, 8.06, 17.588], [8.05, 8.279, 23.142], [9.564, 1.159, 24.463], [8.572, 8.11, 19.173], [9.782, 4.834, 21.05], [3.741, 3.032, 17.754], [7.047, 10.073, 23.139], [3.014, 4.675, 18.974], [9.584, 4.95, 24.516], [1.276, 10.147, 18.832], [5.064, 8.128, 22.358], [7.113, 6.603, 22.179], [4.463, 3.553, 20.102], [3.61, 6.503, 23.857], [3.975, 10.26, 23.043], [4.876, 8.753, 19.797], [-0.286, 8.385, 20.405], [8.039, 1.515, 18.289], [7.291, 8.695, 20.763], [9.483, 1.492, 20.915], [0.356, 10.009, 24.069], [4.363, 2.209, 15.395], [1.565, 2.966, 16.279], [8.811, 4.949, 15.443], [0.021, 3.194, 17.467], [8.243, 4.768, 12.548], [1.815, 5.684, 14.612], [8.456, 4.966, 19.646], [3.273, 7.68, 19.27], [1.478, 4.724, 15.989], [3.89, 4.886, 13.054], [1.843, 0.336, 15.849], [7.266, 0.932, 16.479], [9.868, 1.551, 17.204], [0.971, 9.772, 13.094], [8.256, 8.227, 16.16], [8.565, 1.401, 13.998], [5.227, 5.432, 16.42], [2.184, -0.008, 14.147], [1.853, 6.625, 18.936], [7.508, 3.863, 15.853], [8.023, 3.37, 11.623], [4.64, 1.338, 13.886], [9.043, 3.397, 18.774], [3.914, 6.604, 16.496], [2.977, 1.819, 16.553], [8.278, 9.508, 15.007], [9.709, 8.428, 17.143], [3.903, 0.972, 10.331], [4.083, 0.539, 17.589], [7.091, 6.797, 13.78]]}, "run_times": ["melt and quench of 2 cells with the learned potential PET-MAD, 64 runs (174 atoms): 3,056 to 6,190 s each on 4 vCPUs (AMD EPYC).", "r²SCAN relaxation, 128 runs (174 atoms): 103 to 1,002 s each on 16 vCPUs (AMD EPYC, Intel Xeon).", "HSE06 single point, 4 runs (174 atoms): 357 to 930 s each on 16 vCPUs (AMD EPYC, Intel Xeon)."]}